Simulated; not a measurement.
{"formula": "BaLa2O4", "space_group": "C2/c", "property": "electric field gradients and quadrupole couplings", "method": {"name": "r²SCAN", "program": "dft", "known_error": "In our tests on 74 crystals, 83 quadrupole couplings of various elements lay typically 10% from the measured ones, and within 25% four times in five, though small ones can be far off."}, "notes": ["The gradients are for atoms at rest. Vzz is the tensor's principal value of largest size. A coupling is the size of eQVzz/h, for the isotope's tabulated quadrupole moment Q (Stone, IAEA, INDC(NDS)-0833, 2021). A site's number counts its element's sites in the structure's order.", "The remaining notes are on the crystal's structure and ground state.", "The gap in r²SCAN is typically 20 to 30% too narrow, by our tests."], "caution": "Some of these results are doubtful; see the notes after them.", "structure": {"cell": {"a": 11.019, "b": 6.497, "c": 23.344, "beta": 90.65}, "sites": [["Ba", "4e", 0, 0.3796, 0.25], ["Ba", "8f", 0.1639, 0.1056, 0.6481], ["La", "8f", 0.0051, 0.3893, 0.4262], ["La", "8f", 0.1642, 0.1065, 0.9494], ["La", "8f", 0.17, 0.1173, 0.805], ["O", "4a", 0, 0, 0], ["O", "4e", 0, 0.9821, 0.25], ["O", "8f", 0.0408, 0.3027, 0.877], ["O", "8f", 0.1417, 0.1691, 0.3786], ["O", "8f", 0.1442, 0.435, 0.997], ["O", "8f", 0.1696, 0.2888, 0.1252], ["O", "8f", 0.2024, 0.4256, 0.7549]], "relaxed_in": "r²SCAN", "starting_structure": "a calculated one from the Alexandria database"}, "values": {"sites": {"Ba1": {"Vzz_1e21_V_per_m2": 22.0, "asymmetry": 0.05, "isotope": "137Ba", "quadrupole_coupling_size_MHz": 126, "highest_NQR_line_MHz": 62.8}, "Ba2": {"Vzz_1e21_V_per_m2": 14.4, "asymmetry": 0.25, "isotope": "137Ba", "quadrupole_coupling_size_MHz": 82.0, "highest_NQR_line_MHz": 41.4}, "La1": {"Vzz_1e21_V_per_m2": 14.6, "asymmetry": 0.16, "Vzz_axis": "at 25° to its shortest bond (to O)", "isotope": "139La", "quadrupole_coupling_size_MHz": 72.6, "highest_NQR_line_MHz": 15.5}, "La2": {"Vzz_1e21_V_per_m2": 13.9, "asymmetry": 0.39, "Vzz_axis": "at 65° to its shortest bond (to O)", "isotope": "139La", "quadrupole_coupling_size_MHz": 69.4, "highest_NQR_line_MHz": 14.6}, "La3": {"Vzz_1e21_V_per_m2": -5.39, "asymmetry": 0.3, "Vzz_axis": "at 31° to its shortest bond (to O)", "isotope": "139La", "quadrupole_coupling_size_MHz": 26.8, "highest_NQR_line_MHz": 5.7}, "O1": {"Vzz_1e21_V_per_m2": -5.21, "asymmetry": 0.19, "isotope": "17O", "quadrupole_coupling_size_MHz": 3.23, "highest_NQR_line_MHz": 0.961}, "O2": {"Vzz_1e21_V_per_m2": -3.59, "asymmetry": 0.65, "isotope": "17O", "quadrupole_coupling_size_MHz": 2.22, "highest_NQR_line_MHz": 0.623}, "O3": {"Vzz_1e21_V_per_m2": -1.57, "asymmetry": 0.56, "isotope": "17O", "quadrupole_coupling_size_MHz": 0.973, "highest_NQR_line_MHz": 0.277}, "O4": {"Vzz_1e21_V_per_m2": -1.75, "asymmetry": 0.83, "isotope": "17O", "quadrupole_coupling_size_MHz": 1.08, "highest_NQR_line_MHz": 0.295}, "O5": {"Vzz_1e21_V_per_m2": 1.05, "asymmetry": 0.25, "isotope": "17O", "quadrupole_coupling_size_MHz": 0.649, "highest_NQR_line_MHz": 0.192}, "O6": {"Vzz_1e21_V_per_m2": -2.66, "asymmetry": 0.64, "isotope": "17O", "quadrupole_coupling_size_MHz": 1.65, "highest_NQR_line_MHz": 0.462}, "O7": {"Vzz_1e21_V_per_m2": -3.16, "asymmetry": 0.79, "isotope": "17O", "quadrupole_coupling_size_MHz": 1.95, "highest_NQR_line_MHz": 0.535}}}, "ground_state": {"method": "r²SCAN", "program": "dft", "energy_above_hull_meV_per_atom": 68, "magnetic_order": "none"}, "notes_on_the_results": {"notes": ["Where the asymmetry is near 1, Vzz's sign and axis say little.", "The remaining notes are on the crystal's structure and ground state.", "The crystal lies 68 meV per atom above another structure of this formula, one from the Materials Project in space group Pnma."]}, "run_times": {"this_property": ["r²SCAN single point with electric field gradients (42 atoms, 48 k-points): 29 s on 16 vCPUs (Intel Xeon)."]}}